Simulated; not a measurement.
{"guest": "Ga", "face": "Mo₃Si(110)", "about": "Ga in place of Si, from the face inwards. That bears on whether it gathers at the face of a growing film of Mo3Si, or is buried in it. The face was cut from the crystal with a = 4.89 Å, with Si outermost.", "method": "Plane-wave PAW DFT in VASP 6.6.1, with its usual datasets at 450 eV. rev-vdW-DF2 made the structures, from the proposals of the learned potential PET-MAD. RPBE, BEEF-vdW and r²SCAN+rVV10 are single points on those, with all lengths scaled to each one's own lattice. The face is an ideal one, in a small cell with no other defect, and energies are electronic unless they say otherwise. The slab is Mo36Si16, 10.1 Å thick with its lowest 16 atoms held, in a cell of 0.68 nm² by 23.9 Å. Its k-mesh is 3×3 for structures and 4×4 shifted for energies, which are extrapolated from a Gaussian smearing of 0.2 eV, and have a dipole correction. The slab's runs have no spin, and each state was tested for a magnet from one start in rev-vdW-DF2. Against rev-vdW-DF2's, lengths are +0.8% in RPBE, +0.4% in BEEF-vdW, -0.2% in r²SCAN+rVV10. The guest is counted from GaH3 less 3/2 H2, in the gas, and the atom that it replaces from solid Si, which needn't be in equilibrium with this compound.", "search": "One Si atom was replaced in each of 2 of its planes. At each site, PET-MAD relaxed 32 starts up to 1.5 Å off the site, and DFT the lowest one or two that stayed within 2.4 Å of it and left the other atoms on theirs. Any structure in which whole planes of the film had slid was set aside, even if lower, since these values are for the unfaulted film. The guest may be lower between the atoms, on top of the face, or where a neighbour has filled the site, none of which is sought here, and nor is any barrier.", "known_errors": ["Our check against measurements, mostly quoted ones, had only lone atoms in pure metals, with no halogen and only two on a lattice site. It added the interstitials' zero-point energies. For the deepest H's energy against the enthalpy of solution in the bulk, in 14 cases (H), rev-vdW-DF2 was off by a mean 0.11 eV (24% of their mean size), and by 21% in the changes between them, which met our mark. The first figure is 42% in RPBE, 52% in BEEF-vdW and 23% in r²SCAN+rVV10. For the face's state against the deepest, beside the enthalpy of segregation, in 15 cases (C, S, Si and H), rev-vdW-DF2 was off by a mean 0.29 eV (23% of their mean size), and by 56% in the changes between them, which missed our mark. The first figure is 25% in RPBE, 25% in BEEF-vdW and 30% in r²SCAN+rVV10. Those on a lattice site were off by 0.70 eV (50%) and 0.75 eV (79%), against measurements that we had marked beforehand as weak.", "In random samples, the differences between a case's states and tops moved by a mean 0.01 eV (1% of their mean size) and at most 0.10 eV, in 174 cases, with two more k-points each way in rev-vdW-DF2. Lone atoms' formation energies then moved by a mean 0.01 eV (1% of their mean size) and at most 0.14 eV, in 171 cases. The Bader charges' grid wasn't tested.", "Our DFT code, a second code with its own datasets, differed on the energies between states and tops by a mean 0.02 eV (1% of their mean size) and at most 0.14 eV, in 122 cases, and in r²SCAN+rVV10 by a mean 0.02 eV (1% of their mean size) and at most 0.15 eV, in 122 cases. It didn't repeat the formation energies.", "On lattice sites, a larger slab moved those differences in rev-vdW-DF2 by a mean 0.11 eV (13% of their mean size) and at most 0.53 eV, in 18 cases, and the formation energies by a mean 0.09 eV (5% of their mean size) and at most 0.59 eV, in 20 cases.", "Between the atoms, a larger slab moved those differences in rev-vdW-DF2 by a mean 0.08 eV (4% of their mean size) and at most 0.37 eV, in 9 cases, and the formation energies by a mean 0.05 eV (4% of their mean size) and at most 0.20 eV, in 9 cases.", "With three times the starts, on the same potential, 1 of 119 states and 1 of 15 tops were new or over 0.05 eV lower."], "sites": [{"site_under_the_outermost_atoms_Å": 0.0, "the_guest_lies": "in the site", "formation_energy_eV": {"rev-vdW-DF2": -1.13, "RPBE": -0.75, "BEEF-vdW": -1.01, "r²SCAN+rVV10": -1.12, "range": "0.38 eV, 38% of their mean size", "signs": "agree"}, "energy_over_that_at_3.2_Å_eV": {"rev-vdW-DF2": -0.17, "RPBE": -0.2, "BEEF-vdW": -0.26, "r²SCAN+rVV10": -0.07, "range": "0.19 eV, 109% of their mean size", "signs": "agree"}, "in_rev-vdW-DF2": {"move_off_the_site_Å": 0.17, "height_over_the_clean_face's_outermost_atoms_Å": 0.16, "nearest_neighbours_Å": {"Mo": [2.67, 2.69, 2.69, 2.75, 2.75, 2.75]}, "bader_charge_e": -0.22, "largest_move_of_a_film_atom_Å": 0.04, "it_and_its_neighbours_Å": "Ga 0.00 0.00 0.16; Mo 0.75 -0.53 -2.34; Mo -0.81 -2.45 -0.59; Mo 2.04 1.59 -0.59; Mo 2.16 -1.53 -0.58; Mo -0.75 2.02 -1.54; Mo -2.16 0.03 -1.54"}}, {"site_under_the_outermost_atoms_Å": 3.2, "the_guest_lies": "in the site", "formation_energy_eV": {"rev-vdW-DF2": -0.97, "RPBE": -0.56, "BEEF-vdW": -0.75, "r²SCAN+rVV10": -1.05, "range": "0.49 eV, 59% of their mean size", "signs": "agree"}, "in_rev-vdW-DF2": {"move_off_the_site_Å": 0.01, "height_over_the_clean_face's_outermost_atoms_Å": -3.22, "nearest_neighbours_Å": {"Mo": [2.67, 2.74, 2.74, 2.75, 2.75, 2.75, 2.75, 2.77, 2.77, 2.78, 2.78, 2.81]}, "bader_charge_e": -0.23, "largest_move_of_a_film_atom_Å": 0.04, "it_and_its_neighbours_Å": "Ga 0.00 0.00 -3.22; Mo -2.06 1.46 -2.36; Mo 2.13 0.00 -1.50; Mo 0.71 -2.01 -1.50; Mo 2.13 -1.50 -4.10; Mo -0.72 -2.51 -4.09; Mo 2.12 1.52 -4.09; Mo 0.73 -0.52 -5.83; Mo -2.14 0.01 -4.99; Mo -0.72 2.01 -4.99; Mo 0.62 2.57 -2.36; Mo -2.21 -1.44 -2.36; Mo -0.66 0.47 -0.53"}}], "run_times": ["rev-vdW-DF2 single points on a crystal at several volumes in VASP, 2 runs (2 to 8 atoms): 395 to 710 s each on 16 vCPUs (AMD EPYC).", "RPBE single points on a crystal at several volumes in VASP, 2 runs (2 to 8 atoms): 23 to 120 s each on 16 vCPUs (AMD EPYC).", "BEEF-vdW single points on a crystal at several volumes in VASP, 2 runs (2 to 8 atoms): 395 to 517 s each on 16 vCPUs (AMD EPYC, Intel Xeon).", "r²SCAN+rVV10 single points on a crystal at several volumes in VASP, 2 runs (2 to 8 atoms): 367 to 455 s each on 16 vCPUs (AMD EPYC).", "a search with the learned potential PET-MAD, 3 runs (52 atoms): 36 to 43 s each on 16 vCPUs (AMD EPYC).", "rev-vdW-DF2 relaxation of a slab in VASP, with the learned potential PET-MAD choosing the steps, 4 runs (52 atoms): 607 to 1,158 s each on 16 vCPUs (AMD EPYC).", "rev-vdW-DF2 single point on a slab in VASP, with Bader's charges by critic2, 3 runs (52 atoms): 524 to 709 s each on 16 vCPUs (AMD EPYC).", "RPBE, BEEF-vdW and r²SCAN+rVV10 single points on a slab in VASP, 3 runs (52 atoms): 3,990 to 7,198 s each on 16 vCPUs (AMD EPYC, Intel Xeon).", "rev-vdW-DF2 test for spin in VASP, 3 runs (52 atoms): 1,137 to 1,771 s each on 16 vCPUs (AMD EPYC, Intel Xeon).", "rev-vdW-DF2 relaxation of a molecule, and its single points in four functionals, in VASP, 2 runs (2 to 4 atoms): 132 to 321 s each on 16 vCPUs (AMD EPYC)."]}